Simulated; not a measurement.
{"formula": "SrAg2P4O12", "space_group": "P4/nbm", "property": "band gap under pressure", "method": {"name": "r²SCAN, from cells of slightly less and more volume with the shape and atoms relaxed, at 0 K", "program": "dft", "known_error": "In our tests of r²SCAN on nine mostly stiff crystals without moments, the gap's dE/d ln V was on average 1.0 eV from the measured one and its dE/dP 7 meV per GPa, though a soft crystal's error per GPa can be many times that."}, "notes": ["The remaining notes are on the crystal's structure and ground state.", "r²SCAN puts Cu's and Ag's filled d levels too high, so such a compound's gap is typically 0.8 to 1.5 eV too narrow, and can close."], "caution": "Some of these results are doubtful; see the notes after them.", "values": {"gap_slope_with_pressure_meV_per_GPa": -10.0, "gap_slope_with_log_volume_eV": 0.77, "least_direct_gap_slope_with_log_volume_eV": 0.87, "hydrostatic_bulk_modulus_GPa": 76.7}, "structure": {"origin_choice": 2, "cell": {"a": 9.918, "c": 5.122}, "sites": [["Ag", "4e", 0, 0, 0], ["Sr", "2a", 0.25, 0.25, 0], ["P", "8l", 0.5374, 0.25, 0.5], ["O", "8m", 0.1397, 0.8603, 0.3799], ["O", "16n", 0.0378, 0.1929, 0.2744]], "relaxed_in": "r²SCAN", "starting_structure": "a guess, made by putting other elements into another crystal's structure, and relaxing or resizing it with learned potentials"}, "ground_state": {"method": "r²SCAN", "program": "dft", "energy_above_hull_meV_per_atom": 0, "band_gap_eV": 3.23, "magnetic_order": "none"}, "notes_on_the_results": {"notes": ["With 2% less and more volume (steps of 0.02 in ln V), and the shape and atoms relaxed, the pressure changes by +1.62 and −1.45 GPa, which is a bulk modulus of 76.7 GPa. Each 1% of volume changes a by 0.33% and c by 0.35%.", "The r²SCAN gap changes by −16 meV when squeezed and by +15 meV when stretched, so dE/d ln V is 0.77 eV and dE/dP is −10.0 meV per GPa.", "The least direct gap changes by −18 meV when squeezed and by +17 meV when stretched, so its dE/d ln V is 0.87 eV and its dE/dP is −11.3 meV per GPa.", "A slope of under 1 eV in the volume is within the method's error, so even its sign is unsure."]}, "run_times": {"this_property": ["r²SCAN relaxation in a fixed cell, 5 runs (38 atoms, 72 k-points): from 14 s (1 step) to 32 s (6 steps) on 16 vCPUs (AMD EPYC), summing to 1.9 min.", "r²SCAN single point with band energies, 3 runs (38 atoms, 24 k-points): from 11 s (bands at 11 k-points) to 19 s (bands at 40 k-points) on 16 vCPUs (AMD EPYC), summing to 41 s.", "Together these used 41 vCPU-minutes."]}}